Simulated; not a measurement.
{"formula": "CH4AgClN2S", "space_group": "Pbca", "property": "electric field gradients and quadrupole couplings", "method": {"name": "r²SCAN+rVV10", "program": "dft", "known_error": "In our tests on 74 crystals, 83 quadrupole couplings of various elements lay typically 10% from the measured ones, and within 25% four times in five, though small ones can be far off."}, "notes": ["The gradients are for atoms at rest. Vzz is the tensor's principal value of largest size. A coupling is the size of eQVzz/h, for the isotope's tabulated quadrupole moment Q (Stone, IAEA, INDC(NDS)-0833, 2021). A site's number counts its element's sites in the structure's order.", "Our tests had no ²H, and no ¹⁴N in a molecule. Where water or a CH₃, NH₃ or NH₄ group turns, a measured coupling is an average, and can be far smaller.", "The remaining notes are on the crystal's structure and ground state.", "r²SCAN+rVV10 puts Cu's and Ag's filled d levels too high, so such a compound's gap is typically 0.6 to 1.1 eV too narrow, and can close."], "caution": "Some of these results are doubtful; see the notes after them.", "structure": {"cell": {"a": 6.839, "b": 16.751, "c": 8.497}, "sites": [["Ag", "8c", 0.157, 0.2092, 0.1728], ["C", "8c", 0.1635, 0.6162, 0.8341], ["N", "8c", 0.1521, 0.5983, 0.6821], ["N", "8c", 0.15, 0.5582, 0.9386], ["H", "8c", 0.1027, 0.5432, 0.6495], ["H", "8c", 0.1494, 0.5007, 0.9011], ["H", "8c", 0.1471, 0.642, 0.6007], ["H", "8c", 0.1571, 0.57, 0.0558], ["S", "8c", 0.1941, 0.7141, 0.8953], ["Cl", "8c", 0.0514, 0.581, 0.3124]], "relaxed_in": "r²SCAN+rVV10", "starting_structure": "a measured one from the Crystallography Open Database"}, "values": {"sites": {"Ag": {"Vzz_1e21_V_per_m2": 6.57, "asymmetry": 0.87}, "C": {"Vzz_1e21_V_per_m2": 2.93, "asymmetry": 0.06}, "N1": {"Vzz_1e21_V_per_m2": -7.36, "asymmetry": 0.32, "isotope": "14N", "quadrupole_coupling_size_MHz": 3.64, "highest_NQR_line_MHz": 3.02}, "N2": {"Vzz_1e21_V_per_m2": -6.92, "asymmetry": 0.38, "isotope": "14N", "quadrupole_coupling_size_MHz": 3.42, "highest_NQR_line_MHz": 2.89}, "H1": {"Vzz_1e21_V_per_m2": 3.22, "asymmetry": 0.17, "isotope": "2H", "quadrupole_coupling_size_MHz": 0.223, "highest_NQR_line_MHz": 0.176}, "H2": {"Vzz_1e21_V_per_m2": 3.39, "asymmetry": 0.18, "isotope": "2H", "quadrupole_coupling_size_MHz": 0.234, "highest_NQR_line_MHz": 0.186}, "H3": {"Vzz_1e21_V_per_m2": 3.68, "asymmetry": 0.15, "isotope": "2H", "quadrupole_coupling_size_MHz": 0.254, "highest_NQR_line_MHz": 0.2}, "H4": {"Vzz_1e21_V_per_m2": 3.23, "asymmetry": 0.19, "isotope": "2H", "quadrupole_coupling_size_MHz": 0.223, "highest_NQR_line_MHz": 0.178}, "S": {"Vzz_1e21_V_per_m2": 19.4, "asymmetry": 0.03, "isotope": "33S", "quadrupole_coupling_size_MHz": 32.5, "highest_NQR_line_MHz": 16.3}, "Cl": {"Vzz_1e21_V_per_m2": 5.46, "asymmetry": 0.35, "Vzz_axis": "towards a neighbouring Ag", "isotope": "35Cl", "quadrupole_coupling_size_MHz": 10.8, "highest_NQR_line_MHz": 5.5}}}, "ground_state": {"method": "r²SCAN+rVV10", "program": "dft", "energy_above_hull_meV_per_atom": 77, "magnetic_order": "none"}, "notes_on_the_results": {"notes": ["By Löwdin's projections, Cl's p orbital along the axis of Vzz holds 1.85 electrons, and the two across it 1.91 each on average. These counts move charge from anions to cations, so they compare only between sites with like neighbours, and to about 0.03 electron. In our tests an imbalance of under 0.2 electron followed the gradient poorly.", "Where the asymmetry is near 1, Vzz's sign and axis say little."]}, "run_times": {"this_property": ["r²SCAN+rVV10 single point with electric field gradients (80 atoms, 48 k-points): 19 s on 16 vCPUs (AMD EPYC).", "r²SCAN+rVV10 single point (80 atoms, 48 k-points): 2.2 min on 16 vCPUs (Intel Xeon).", "Together these used 40 vCPU-minutes."]}}